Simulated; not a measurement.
{"formula": "C12H15NO", "space_group": "P2_1", "property": "band gap", "method": {"name": "HSE06, without phonons or spin–orbit coupling, but for the values that name the coupling", "program": "dft", "known_error": "In our tests on crystals of molecules or rare-gas atoms, HSE06's gap was 2 to 4.6 eV narrower than our G₀W₀'s and 3.8 narrower than one measured band gap, though 0.3 above one edge of absorption."}, "notes": ["HSE06's band edges were sought on its k-mesh, at points where the ground state's bands lie at or near their edges, and where its own levels pointed to a narrower gap. So a place that symmetry doesn't fix is usually taken from those bands, and is only rough.", "Coordinates of k are in the reciprocal axes of the conventional cell."], "values": {"band_gap_eV": 5.07, "gap_type": "indirect", "valence_top_at": "near k = (0.5, 0.3, 0)", "conduction_bottom_at": "zone-boundary point k = (0.5, 0, −0.5)", "least_direct_gap_eV": 5.1, "least_direct_gap_at": "near k = (0.5, 0.2, 0)", "band_gap_with_spin_orbit_eV": 5.07}, "structure": {"cell": {"a": 7.15, "b": 6.384, "c": 10.873, "beta": 101.88}, "sites": [["C", "2a", 0.0051, 0, 0.2555], ["C", "2a", 0.0424, 0.1048, 0.7673], ["C", "2a", 0.0999, 0.347, 0.9565], ["C", "2a", 0.108, 0.3244, 0.8155], ["C", "2a", 0.1131, 0.0417, 0.6495], ["C", "2a", 0.1581, 0.9882, 0.3482], ["C", "2a", 0.2792, 0.2405, 0.0301], ["C", "2a", 0.3246, 0.3538, 0.821], ["C", "2a", 0.3305, 0.0449, 0.6755], ["C", "2a", 0.367, 0.4072, 0.6039], ["C", "2a", 0.4069, 0.2665, 0.7118], ["C", "2a", 0.4234, 0.2645, 0.9474], ["H", "2a", 0.0339, 0.7844, 0.0257], ["H", "2a", 0.0464, 0.6543, 0.7789], ["H", "2a", 0.0555, 0.1473, 0.5717], ["H", "2a", 0.0613, 0.8854, 0.6188], ["H", "2a", 0.1136, 0.5958, 0.2482], ["H", "2a", 0.1062, 0.5126, 0.9806], ["H", "2a", 0.0979, -0.0089, 0.8416], ["H", "2a", 0.2155, 0.8408, 0.389], ["H", "2a", 0.2299, 0.1299, 0.3879], ["H", "2a", 0.2598, 0.0721, 0.043], ["H", "2a", 0.3331, 0.3059, 0.1234], ["H", "2a", 0.3558, 0.5222, 0.8321], ["H", "2a", 0.3871, -0.0115, 0.5959], ["H", "2a", 0.3869, 0.9417, 0.7553], ["H", "2a", 0.437, 0.7625, 0.2572], ["O", "2a", 0.4073, 0.7234, 0.0243], ["N", "2a", 0.3372, 0.5186, 0.5184]], "relaxed_in": "r²SCAN+rVV10", "starting_structure": "a measured one from the Crystallography Open Database"}, "ground_state": {"method": "r²SCAN+rVV10", "program": "dft", "energy_above_hull_meV_per_atom": 173, "band_gap_eV": 3.95, "magnetic_order": "none"}, "notes_on_the_results": {"notes": ["Spin–orbit coupling doesn't change the gap in r²SCAN on this structure, and so is taken not to change HSE06's.", "The remaining notes are on the crystal's structure and ground state.", "Its volume ends 5% smaller than in the measured structure from which it began. The calculation leaves out thermal and zero-point expansion."]}, "run_times": {"this_property": ["HSE06 single point with band energies (58 atoms, 12 k-points, bands at 8 k-points): 34 s on 16 vCPUs (AMD EPYC).", "r²SCAN single point, 2 runs (58 atoms): 9 s (24 k-points) and 52 s (90 k-points) on 16 vCPUs.", "r²SCAN single point with band energies, 3 runs (58 atoms, 24 k-points): from 12 s (bands at 15 k-points) to 22 s (bands at 76 k-points) on 16 vCPUs (AMD EPYC), summing to 50 s.", "r²SCAN+SOC single point with band energies (58 atoms, 24 k-points, with a search for the band edges over many further k-points): 95 s on 16 vCPUs (AMD EPYC).", "Together these used 64 vCPU-minutes.", "Of these, the runs added for a study of the band edges with spin–orbit coupling (methods run: r²SCAN, r²SCAN+SOC) used 55 vCPU-minutes.", "A calculation may also rest on runs that weren't added for it."]}}